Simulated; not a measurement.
{"title": "On amorphous HfF₄, one Hf atom takes 4 OCH₃ in exchange for the surface's halide", "sort": "ligand exchange", "process": "A model of a step in thermal atomic layer etching. Materials and reagents are varied systematically, so this pair needn't be a known or workable etch.", "surface": "amorphous HfF₄. The reacting atom is one of the top Hf atoms, chosen for its low coordination. It starts with 6 F as neighbours, of which 2 F are terminal.", "notation": "Each energy is that of its equation's right side less the left, so it's negative where energy is released. What isn't in square brackets is a gas.", "series": [{"series": "On fluorides and fluorinated surfaces, a metal atom takes 4 OCH₃ in exchange for the surface's halide", "what_changes": "the surface", "here": "amorphous HfF₄"}, {"series": "On surfaces of HfF₄, a metal atom takes 4 OCH₃ in exchange for the surface's halide", "what_changes": "the face or the site", "here": "amorphous HfF₄"}, {"series": "On amorphous HfF₄, one Hf atom takes 4 of an anionic ligand in exchange for the surface's halide", "what_changes": "the ligand", "here": "OCH₃"}, {"series": "On amorphous HfF₄, one Hf atom takes one OCH₃ after another", "what_changes": "their number", "here": 4}, {"series": "On fluorides and fluorinated surfaces, a metal atom takes as many OCH₃ as its valence", "what_changes": "the surface", "here": "amorphous HfF₄"}], "method": {"slab": "The slab is the lowest of 16 melts that were quenched within about 25 ps by the learned potential PET-MAD with D3(BJ). Both its sides were relaxed in r²SCAN+rVV10 before its lowest atoms were held. For this record DFT relaxed all but the 41 held atoms of the slab's 105 (Hf₂₁F₈₄), in a periodic cell of 11.80 by 11.80 Å at 90° (1.39 nm²) that is 30 Å high.", "dft": "Plane-wave PAW DFT in our DFT code, with a cutoff of 570 eV (around which the plane waves fade out), the Γ point alone, Gaussian smearing of 0.02 eV and a dipole correction. Each gas is one molecule in a box, at the same cutoff. Structures were converged on r²SCAN+rVV10's own forces, to 0.03 eV/Å unless a doubt says otherwise, by our optimiser, in which a learned potential only chooses the next point. Each energy is then a single point with a search for lower electronic states, magnetic ones included. The values in HSE06-D3(BJ), rev-vdW-DF2, RPBE and ωB97M-V are such single points on r²SCAN+rVV10's structures, and not those methods' own minima or saddles. RPBE has no dispersion term, so can put a state that dispersion binds, as it does a large adsorbed molecule, far too high.", "search": "Each changed surface was searched with the potential PET-MAD-S 1.6, learned from r²SCAN without spin, with D3(BJ) added, in 432 to 480 relaxations from random starts, short hot dynamics, ligands placed anew and hops of anions. Only forms in which every ligand is whole and bonded to the reacting atom, and no other metal atom has moved by over 1.6 Å, were counted. Those counts include a deeper search, from new starts and with more moves of anions, for the surface with 3 OCH₃ on its Hf atom and 3 F fewer, the surface with 4 OCH₃ on its Hf atom and 4 F fewer and the surface without its Hf atom and 4 F. Molecules' shapes and spins were searched with the learned potential OrbMol-v2. DFT relaxed the lowest one or few of each, and its own lowest is given. A lower form may exist."}, "known_errors": ["This sort missed our check against the temperatures at which chlorosilanes and TiCl₄ begin to etch fluoride powders, which tests only an order. Over 17 cases, the energy of an atom's whole removal from one flat face in r²SCAN+rVV10 put 28 of 38 like pairs (74%) in the measured order, where the mark was 75% and chance gives 50%. Those cases rest on seven slabs, and no other ligand or sort of surface was tested.", "A search with twice the effort and another seed led DFT to a form of one of the changed surfaces over 0.1 eV lower in 11 of 46 repeated cases (by up to 1.33 eV). Those repeats were made without any deeper search. On halides, slabs with 1.5 to 2.1 times the atoms changed 12 cases' energies by 0.076 eV on average (2.1% of their mean size), and by at most 0.22. VASP, on the same structures and where it found the same total moments, changed 26 cases' energies by 0.035 eV on average (1.3% of their mean size), and by at most 0.18. A finer k-mesh changed 24 cases' energies by 0.007 eV on average (0.2% of their mean size), and by at most 0.08.", "With two or more ligands on the atom, one search alone can miss a far lower form. ", "Molecules and crystals passed our check of the changes between like cases, against measured or tabulated enthalpies, which include the vibrations that these energies lack. r²SCAN+rVV10's mean errors, with their shares of the enthalpies' mean size, were 0.17 eV (5%) for 19 sublimations of halides, 0.10 eV (9%) for 13 gaseous dimers and adducts, 0.31 eV (33%) for 9 gas reactions that each exchange two to four F for Cl (half of it from InF₃ alone) and 0.33 eV (35%) for 4 reactions that form gaseous acetylacetonates. In the first two groups its values mostly lie above the enthalpies. On r²SCAN+rVV10's structures the four shares were 4, 8, 50 and 52% in HSE06-D3(BJ); 11, 10, 39 and 46% in rev-vdW-DF2; 43, 42, 41 and 53% in RPBE; 4, 5, 35 and 24% in ωB97M-V.", "Energies are electronic ones, extrapolated to no smearing, with no zero-point, thermal or entropy terms and no spin–orbit coupling. They hold for this slab and coverage, and the slab's size wasn't varied for this case.", "These are differences between minima. No barrier was calculated, nor any decomposition of the ligands, and each gas is the one written molecule, though some would condense or form larger ones."], "doubts": ["An amorphous surface has many unlike sites, and this is one site of one small model."], "values": [{"quantity": "energy to take up the last ligand from its acid", "definition": "[the surface with 3 OCH₃ on its Hf atom and 3 F fewer] + CH₃OH → [the surface with 4 OCH₃ on its Hf atom and 4 F fewer] + HF", "eV": {"r²SCAN+rVV10": 0.5, "HSE06-D3(BJ)": 0.5, "rev-vdW-DF2": 0.51, "RPBE": 1.05, "ωB97M-V": 0.47}, "agreement": "The 4 methods with dispersion agree on the sign, and span 0.04 eV, or 8% of r²SCAN+rVV10's value. RPBE, without dispersion, has the same sign as r²SCAN+rVV10."}, {"quantity": "energy for the atom to leave with its ligands", "definition": "[the surface with 4 OCH₃ on its Hf atom and 4 F fewer] → [the surface without its Hf atom and 4 F] + Hf(OCH₃)₄", "eV": {"r²SCAN+rVV10": 3.97, "HSE06-D3(BJ)": 3.64, "rev-vdW-DF2": 3.17, "ωB97M-V": 4.02}}, {"quantity": "energy for the atom to leave as its plain halide", "definition": "[the starting surface] → [the surface without its Hf atom and 4 F] + HfF₄", "eV": {"r²SCAN+rVV10": 3.0, "HSE06-D3(BJ)": 2.72, "rev-vdW-DF2": 2.23, "ωB97M-V": 3.05}}, {"quantity": "energy of the whole removal from this site", "definition": "[the starting surface] + 4 CH₃OH → [the surface without its Hf atom and 4 F] + Hf(OCH₃)₄ + 4 HF", "eV": {"r²SCAN+rVV10": 4.88, "HSE06-D3(BJ)": 4.43, "rev-vdW-DF2": 4.0, "RPBE": 2.81, "ωB97M-V": 4.83}, "agreement": "The 4 methods with dispersion agree on the sign, and span 0.88 eV, or 18% of r²SCAN+rVV10's value. RPBE, without dispersion, has the same sign as r²SCAN+rVV10."}, {"quantity": "energy to take up the last ligand from another reagent", "definition": "[the surface with 3 OCH₃ on its Hf atom and 3 F fewer] + Si(CH₃)₃(OCH₃) → [the surface with 4 OCH₃ on its Hf atom and 4 F fewer] + SiF(CH₃)₃", "eV": {"r²SCAN+rVV10": -0.04, "HSE06-D3(BJ)": -0.01, "rev-vdW-DF2": 0.0, "RPBE": 0.44, "ωB97M-V": -0.05}, "agreement": "The 4 methods with dispersion span 0.05 eV. RPBE, without dispersion, has the opposite sign to r²SCAN+rVV10."}, {"quantity": "energy of the whole removal from this site by that reagent", "definition": "[the starting surface] + 4 Si(CH₃)₃(OCH₃) → [the surface without its Hf atom and 4 F] + Hf(OCH₃)₄ + 4 SiF(CH₃)₃", "eV": {"r²SCAN+rVV10": 2.69, "HSE06-D3(BJ)": 2.39, "rev-vdW-DF2": 1.99, "ωB97M-V": 2.77}}], "notes": ["In the search for the surface with 4 OCH₃ on its Hf atom and 4 F fewer, the learned potential met a form 0.27 eV below its own lowest, in which a ligand was no longer bonded to the reacting atom, and which DFT didn't calculate. That form was passed over, so the state may be metastable."], "states": {"about": "All of these are r²SCAN+rVV10's, unless a key names another method. An atom's number is its place in the cell, and a bonded neighbour is any atom within about 1.3 times the sum of the covalent radii. A slab's gap and edges are those of the whole thin slab at its k-points, surface states and underside included, so they aren't the material's own. Where a molecule has no bound empty level, its LUMO is a state of its box. The dipole is the whole cell's, and is positive where its positive end is on top. Numbers differ from state to state. Positions are those of the reacting atom, its ligands and their bonded neighbours, or of the atoms around a vacancy, with the vacuum along +z.", "each": [{"state": "the starting surface", "formula": "Hf₂₁F₈₄", "bonded_neighbours_Å": {"Hf101": "F58 1.88, F29 1.88, F81 2.06, F43 2.08, F40 2.08, F64 2.14"}, "bonds_that_tie_it_to_the_surface_Å": {"Hf101": [2.06, 2.08, 2.08, 2.14]}, "bader_charges_e": {"Hf101": 2.89}, "gap_eV": {"r²SCAN+rVV10": 6.51, "HSE06-D3(BJ)": 8.09}, "band_edges_from_the_vacuum_eV": {"r²SCAN+rVV10": {"highest_filled": -10.42, "lowest_empty": -3.9}, "HSE06-D3(BJ)": {"highest_filled": -11.54, "lowest_empty": -3.45}}, "dipole_e_Å": 0.31, "positions_Å": "F29 11.54 6.23 16.30; F40 10.16 8.56 15.70; F43 10.86 7.35 13.63; F58 8.60 5.91 16.45; F64 8.46 6.97 13.86; F81 10.44 4.86 14.20; Hf101 9.96 6.53 15.32"}, {"state": "the surface with 3 OCH₃ on its Hf atom and 3 F fewer", "formula": "Hf₂₁C₃H₉O₃F₈₁", "other_starts_relaxed_by_dft_lie_higher_by_eV": [0.0, 0.16, 0.16], "bonded_neighbours_Å": {"Hf98": "O103 1.88, O108 1.89, O113 2.15, F78 2.12, F29 2.14, F61 2.20"}, "bonds_that_tie_it_to_the_surface_Å": {"Hf98": [2.12, 2.14, 2.2]}, "ligands'_bonds_to_metal_atoms_Å": ["OCH₃: O103–Hf98 1.88", "OCH₃: O108–Hf98 1.89", "OCH₃: O113–Hf87 2.10, O113–Hf98 2.15"], "rise_from_its_starting_place_Å": 0.1, "bader_charges_e": {"Hf98": 2.74, "O103": -1.22, "O108": -1.23, "O113": -1.24, "sum over the ligands": -1.79}, "gap_eV": {"r²SCAN+rVV10": 4.3, "HSE06-D3(BJ)": 5.57}, "dipole_e_Å": 1.08}, {"state": "the surface with 4 OCH₃ on its Hf atom and 4 F fewer", "formula": "Hf₂₁C₄H₁₂O₄F₈₀", "other_starts_relaxed_by_dft_lie_higher_by_eV": [0.0, 0.0, 0.0], "bonded_neighbours_Å": {"Hf97": "O107 1.89, O112 1.90, O117 2.17, O102 2.18, F41 2.14, F61 2.21, C118 2.84"}, "bonds_that_tie_it_to_the_surface_Å": {"Hf97": [2.14, 2.21]}, "ligands'_bonds_to_metal_atoms_Å": ["OCH₃: O102–Hf86 2.07, O102–Hf97 2.18", "OCH₃: O107–Hf97 1.89", "OCH₃: O112–Hf97 1.90", "OCH₃: O117–Hf85 2.16, O117–Hf97 2.17"], "rise_from_its_starting_place_Å": 0.11, "bader_charges_e": {"Hf97": 2.73, "O102": -1.23, "O107": -1.23, "O112": -1.23, "O117": -1.22, "sum over the ligands": -2.45}, "gap_eV": {"r²SCAN+rVV10": 4.18, "HSE06-D3(BJ)": 5.46}, "band_edges_from_the_vacuum_eV": {"r²SCAN+rVV10": {"highest_filled": -7.0, "lowest_empty": -2.82}, "HSE06-D3(BJ)": {"highest_filled": -7.81, "lowest_empty": -2.35}}, "dipole_e_Å": 1.16, "positions_Å": "F41 10.90 7.69 13.84; F61 8.53 6.92 13.82; Hf85 11.30 4.02 12.53; Hf86 11.36 9.89 14.83; Hf97 10.00 6.57 15.42; O102 10.00 8.71 15.86; C103 9.48 9.16 17.13; H104 8.47 8.78 17.25; H105 10.13 8.82 17.94; H106 9.45 10.26 17.15; O107 8.58 6.15 16.58; C108 7.42 5.98 17.36; H109 7.70 5.89 18.42; H110 6.75 6.83 17.24; H111 6.90 5.08 17.06; O112 11.57 6.48 16.49; C113 12.68 6.65 17.33; H114 13.42 5.87 17.13; H115 13.13 7.63 17.17; H116 12.37 6.57 18.38; O117 10.53 4.72 14.43; C118 10.44 3.77 15.53; H119 9.53 3.18 15.45; H120 10.42 4.31 16.48; H121 11.31 3.12 15.55"}, {"state": "CH₃OH", "formula": "CH₄O", "bonded_neighbours_Å": {"H1": "O2 0.96"}, "bader_charges_e": {"H1": 0.56, "O2": -1.11}}, {"state": "HF", "formula": "HF", "bonded_neighbours_Å": {"H1": "F2 0.92"}, "bader_charges_e": {"H1": 0.72, "F2": -0.72}}, {"state": "the surface without its Hf atom and 4 F", "formula": "Hf₂₀F₈₀", "other_starts_relaxed_by_dft_lie_higher_by_eV": [0.06, 0.06, 0.12, 0.28], "bonded_neighbours_Å": {"F39": "Hf86 2.06, Hf93 2.19", "F60": "Hf91 1.89", "Hf86": "F40 1.87, F39 2.06, F75 2.07, F38 2.09, F29 2.10, F41 2.11, F4 2.19", "Hf85": "F17 2.03, F23 2.03, F69 2.04, F49 2.05, F10 2.07, F77 2.08, F63 2.14", "Hf91": "F60 1.89, F30 1.95, F72 2.06, F28 2.10, F66 2.12, F59 2.15, F26 2.18", "F54": "Hf88 1.89", "F77": "Hf85 2.08, Hf99 2.17", "Hf88": "F34 1.89, F54 1.89, F79 2.11, F19 2.13, F64 2.19, F72 2.19, F8 2.30"}, "gap_eV": {"r²SCAN+rVV10": 6.17, "HSE06-D3(BJ)": 7.77}, "dipole_e_Å": 0.2, "positions_Å": "F39 10.83 -3.71 14.05; F54 17.35 -6.09 15.37; F60 8.37 -4.95 13.74; F77 12.93 -8.37 13.70; Hf85 11.38 -7.84 12.42; Hf86 11.46 -1.85 14.67; Hf88 15.67 -5.58 14.66; Hf91 7.07 -4.49 12.45"}, {"state": "Hf(OCH₃)₄", "formula": "HfC₄H₁₂O₄", "bonded_neighbours_Å": {"Hf1": "O17 1.92, O12 1.92, O7 1.92, O2 1.92"}, "bader_charges_e": {"Hf1": 2.65, "O2": -1.27, "O7": -1.27, "O12": -1.27, "O17": -1.27}, "homo_lumo_gap_eV": {"r²SCAN+rVV10": 6.07, "HSE06-D3(BJ)": 6.58}, "positions_Å": "Hf1 8.80 9.54 8.82; O2 7.81 7.98 8.30; C3 7.09 6.85 7.92; H4 6.53 6.44 8.77; H5 6.38 7.09 7.12; H6 7.77 6.07 7.55; O7 10.66 9.26 8.47; C8 12.02 9.06 8.22; H9 12.61 9.24 9.12; H10 12.20 8.03 7.89; H11 12.37 9.74 7.44; O12 8.18 11.05 7.82; C13 7.74 12.15 7.10; H14 8.55 12.58 6.51; H15 6.93 11.87 6.42; H16 7.36 12.93 7.78; O17 8.54 9.86 10.69; C18 8.35 10.10 12.05; H19 9.30 10.14 12.58; H20 7.83 11.05 12.20; H21 7.74 9.30 12.50"}, {"state": "HfF₄", "formula": "HfF₄", "bonded_neighbours_Å": {"Hf1": "F5 1.89, F2 1.89, F4 1.89, F3 1.89"}, "bader_charges_e": {"Hf1": 2.78, "F5": -0.69}}, {"state": "Si(CH₃)₃(OCH₃)", "formula": "SiC₄H₁₂O", "bonded_neighbours_Å": {"Si1": "O14 1.65, C6 1.86, C10 1.87, C2 1.87"}, "bader_charges_e": {"Si1": 3.05, "C10": -0.73, "O14": -1.42}}, {"state": "SiF(CH₃)₃", "formula": "SiC₃H₉F", "bonded_neighbours_Å": {"Si1": "F2 1.61, C11 1.86, C3 1.86, C7 1.86"}, "bader_charges_e": {"Si1": 3.06, "F2": -0.88, "C11": -0.75}}]}, "run_times": ["r²SCAN+rVV10 relaxation in our DFT code, with the learned potential PET-MAD choosing the steps, 19 runs (100 to 121 atoms): 50 to 375 s each on 16 vCPUs (AMD EPYC, Intel Xeon).", "r²SCAN+rVV10 single point in our DFT code, with a search for lower electronic states, 19 runs (100 to 121 atoms): 89 to 973 s each on 16 vCPUs (AMD EPYC, AMD EPYC 9755, Intel Xeon, Intel Xeon 6975P-C).", "search for low forms with the learned potential PET-MAD and D3(BJ), 11 runs (100 to 121 atoms): 1,126 to 3,853 s each on 16 vCPUs (AMD EPYC, Intel Xeon).", "search for low forms with the learned potential PET-MAD and D3(BJ) (105 atoms): 1,984 s on 32 vCPUs (AMD EPYC).", "rev-vdW-DF2 single point in our DFT code, with a search for lower electronic states, 5 runs (100 to 121 atoms): 50 to 177 s each on 16 vCPUs (AMD EPYC, AMD EPYC 9755, Intel Xeon Platinum 8259CL).", "RPBE single point in our DFT code, with a search for lower electronic states, 5 runs (100 to 121 atoms): 32 to 88 s each on 16 vCPUs (AMD EPYC, AMD EPYC 9755, Intel Xeon).", "HSE06-D3(BJ) single point in our DFT code, with a search for lower electronic states (105 atoms): 20 s on one H200.", "ωB97M-V single point in our DFT code, with a search for lower electronic states (105 atoms): 47 s on one H200.", "HSE06-D3(BJ) single point in our DFT code, with a search for lower electronic states, 2 runs (117 to 121 atoms): 23 to 26 s each on one H100.", "ωB97M-V single point in our DFT code, with a search for lower electronic states, 2 runs (117 to 121 atoms): 56 to 69 s each on one H100.", "search for a molecule's low forms with the learned potential OrbMol-v2, 6 runs (2 to 21 atoms): 9 to 42 s each on 8 vCPUs (AMD EPYC, Intel Xeon).", "r²SCAN+rVV10 relaxation of a molecule in our DFT code, with the learned potential OrbMol-v2 choosing the steps, 6 runs (2 to 21 atoms): 12 to 70 s each on 16 vCPUs (AMD EPYC).", "r²SCAN+rVV10 single point of a molecule in our DFT code, with a search for lower electronic states, 5 runs (2 to 18 atoms): 32 to 57 s each on 8 vCPUs (AMD EPYC).", "rev-vdW-DF2 single point of a molecule in our DFT code, with a search for lower electronic states, 5 runs (2 to 18 atoms): 18 to 36 s each on 8 vCPUs (AMD EPYC).", "RPBE single point of a molecule in our DFT code, with a search for lower electronic states, 5 runs (2 to 18 atoms): 9 to 18 s each on 8 vCPUs (AMD EPYC).", "HSE06-D3(BJ) single point of a molecule in our DFT code, with a search for lower electronic states, 3 runs (2 to 14 atoms): 19 to 38 s each on 8 vCPUs (AMD EPYC).", "ωB97M-V single point of a molecule in our DFT code, with a search for lower electronic states, 2 runs (2 to 6 atoms): 66 to 80 s each on 8 vCPUs (AMD EPYC).", "HSE06-D3(BJ) single point in our DFT code, with a search for lower electronic states, 2 runs (100 atoms): 699 to 877 s each on 16 vCPUs (Intel Xeon).", "ωB97M-V single point in our DFT code, with a search for lower electronic states, 2 runs (100 atoms): 3,264 to 3,282 s each on 16 vCPUs (Intel Xeon).", "r²SCAN+rVV10 single point of a molecule in our DFT code, with a search for lower electronic states (21 atoms): 75 s on 16 vCPUs (AMD EPYC).", "rev-vdW-DF2 single point of a molecule in our DFT code, with a search for lower electronic states (21 atoms): 28 s on 16 vCPUs (AMD EPYC).", "RPBE single point of a molecule in our DFT code, with a search for lower electronic states (21 atoms): 20 s on 16 vCPUs (AMD EPYC).", "HSE06-D3(BJ) single point of a molecule in our DFT code, with a search for lower electronic states, 3 runs (5 to 21 atoms): 10 to 11 s each on one H200.", "ωB97M-V single point of a molecule in our DFT code, with a search for lower electronic states, 3 runs (14 to 21 atoms): 18 to 30 s each on one H200.", "ωB97M-V single point of a molecule in our DFT code, with a search for lower electronic states (5 atoms): 17 s on one H100.", "a run of our DFT code that needed more memory (14 atoms): 55 s on 8 vCPUs (AMD EPYC)."]}